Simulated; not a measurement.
{"formula": "Tl2SeCl6", "space_group": "Fm-3m", "property": "effective masses", "method": {"name": "r²SCAN+rVV10 without spin–orbit coupling or phonons, as the bare bands' conductivity masses, averaged over each edge's carriers at 300 K", "program": "The DFT code and BoltzTraP2 26.3.1", "known_error": "In our tests against HSE06 with spin–orbit coupling, r²SCAN's mean masses were 8% off for the electrons of 12 semiconductors and 13% off for the holes of nine, which were mostly too light."}, "notes": ["The distance to the next band is the least at one k-point, among the states within 0.1 eV of the edge.", "Spin–orbit coupling on its heavy atoms can change the masses markedly.", "Coordinates of k are in the reciprocal axes of the conventional cell.", "The remaining notes are on the crystal's structure and ground state.", "Without spin–orbit coupling, the gap in r²SCAN+rVV10 of a halide of Tl or Pb is typically about 10% too narrow."], "structure": {"cell": {"a": 9.779}, "sites": [["Tl", "8c", 0.25, 0.25, 0.25], ["Se", "4a", 0, 0, 0], ["Cl", "24e", 0.2462, 0, 0]], "relaxed_in": "r²SCAN+rVV10", "starting_structure": "a calculated one, made by putting other elements into a structure from the Materials Project or the Crystallography Open Database and relaxing it with the learned potential PET-OMat"}, "values": {"electron_mass_mₑ": 0.54, "electron_density_of_states_mass_mₑ": 1.4, "effective_density_of_conduction_states_at_300_K_per_cm3": 4.1e+19, "conduction_bottom_at": "L", "distance_to_the_next_conduction_band_eV": 1.02, "hole_mass_mₑ": 3.0, "hole_density_of_states_mass_mₑ": 10, "effective_density_of_valence_states_at_300_K_per_cm3": 8e+20, "valence_top_at": "near k = (0.81, 0, 0)", "distance_to_the_next_valence_band_eV": 0.31}, "ground_state": {"method": "r²SCAN+rVV10", "program": "dft", "energy_above_hull_meV_per_atom": 0, "magnetic_order": "none"}, "notes_on_the_results": {"notes": ["The valence band comes within 0.02 eV of its top at a point near k = (0.8, 0.09, 0.02) too.", "The remaining notes are on the crystal's structure and ground state.", "The crystal's relaxation began in space group I4/m with 9 atoms in the primitive cell, and ended within 0.03 Å of the higher symmetry of space group Fm-3m."]}, "run_times": {"this_property": ["r²SCAN+rVV10 single point with band energies, 2 runs (9 atoms, 4×4×4 k-mesh): 9 s (bands at 1 k-point) and 15 s (bands at 36 k-points) on 4 vCPUs (Intel Xeon).", "r²SCAN+rVV10 single point with band energies, 5 runs (9 atoms, 4×4×4 k-mesh): from 6 s (bands at 80 k-points) to 20 s (bands at 246 k-points) on 16 vCPUs (Intel Xeon), summing to 63 s.", "BoltzTraP2, band interpolation and Boltzmann transport (9 atoms, 4 bands, 586 irreducible k-points): 19 s on 4 vCPUs (AMD EPYC).", "Together these used 20 vCPU-minutes."]}}